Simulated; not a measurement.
{"formula": "Ba3U2VO9", "space_group": "P-3m1", "property": "orbital make-up of the electronic states", "method": {"name": "r²SCAN+U (U = 1 eV on uranium and 1 eV on V), with Löwdin's projections of the states", "program": "dft", "known_error": "We haven't tested it with a U on an f shell, and without a U another choice of orbitals often changes a share by 10 to 60% of itself, and typically moves a centre by 0.1 eV, or by 0.3 for an early metal's d and 0.7 for a metal's p."}, "notes": ["The DFT code projects the states on free atoms' orbitals, made orthogonal by Löwdin's method, and our own script averages over energy, so counts and shares are approximate.", "A shell's centre is the mean energy of the middle 80% of its filled states, over all its element's atoms, and its marks are the means around their 10% and 90% points. Its count includes its share of the bonds, so a formally empty shell has one too.", "What a shell has below the lowest energy that is counted, as in the 2s bands of N, O and F, is left out, so its count can be short.", "Energies are from the valence-band top, and states are counted down to −12 eV, or −17 for Ba 5p. A shell may have gaps between its marks, so its centre is a mean and needn't be a level. Weight in a distant band can pull a mark far out, and the centre too.", "The U lowers the filled states of the shell that it acts on and raises the empty ones, so these figures depend on its size.", "In reality the 5f states of U are much changed by spin–orbit coupling and by correlation, which are left out, so their figures are only a rough guide.", "The shares of the highest filled and the lowest empty state are means over any states that are degenerate with them. Those within 0.3 eV can differ, since a flatter band nearby can outweigh that state.", "The rest of the states lies in shells that aren't named, such as most elements' outer s, or in no orbital, as between the atoms. Most metals' empty p shells aren't projected on, so their neighbours' counts and shares take in part of that weight.", "The empty d shell of Ba is projected on for the shares, and not for the counts.", "The d shells of Ba and U are wide enough to take in part of the neighbours' states, so their weight in the filled states can be too high.", "These states are calculated without spin–orbit coupling, which would split Ba 5p.", "The remaining notes are on the crystal's structure and ground state.", "The ground state's moments on uranium are the spins alone, without the orbital moments that spin–orbit coupling brings. The real moments on uranium, and their order, may be quite different, or they may vanish.", "In our tests on oxides, the gap in r²SCAN with a U missed measured ones by 0.5 eV on average, and was about as often too wide as too narrow.", "With spin–orbit coupling a gap in r²SCAN+U is usually too narrow, so it needn't be nearer the real one than the gap without.", "r²SCAN+U can choose the wrong magnetic order, or give one to a crystal that really has none."], "caution": "The crystal's structure or ground state is in some doubt; see the notes after the results.", "structure": {"cell": {"a": 6.039, "c": 7.461}, "sites": [["Ba", "1a", 0, 0, 0], ["Ba", "2d", "1/3", "2/3", 0.3484], ["U", "2d", "1/3", "2/3", 0.8214], ["V", "1b", 0, 0, 0.5], ["O", "3e", 0.5, 0, 0], ["O", "6i", 0.1659, 0.8341, 0.6649]], "relaxed_in": "r²SCAN+U (U = 1 eV on uranium and 1 eV on V)", "starting_structure": "a calculated one from the Alexandria database"}, "values": {"filled_shells": {"Ba 5p": {"electrons_per_atom": 5.9, "centre_eV": -13.91, "lower_mark_eV": -14.2, "upper_mark_eV": -13.3}, "U 6d": {"electrons_per_atom": 1.7, "centre_eV": -5.66, "lower_mark_eV": -6.5, "upper_mark_eV": -4.4}, "U 5f": {"electrons_per_atom": 2.6, "centre_eV": -3.22, "lower_mark_eV": -5.2, "upper_mark_eV": -1.4}, "V 3d": {"electrons_per_atom": 3.4, "centre_eV": -1.22, "lower_mark_eV": -5.2, "upper_mark_eV": 0.0}, "O 2p": {"electrons_per_atom": 4.8, "centre_eV": -4.65, "lower_mark_eV": -6.1, "upper_mark_eV": -3.3}}, "shares_within_0.3_eV_of_the_valence_band_top_percent": {"V 3d": 80, "U 5f": 8, "O 2p": 7, "U 6d": 2, "Ba 5d": 2, "the rest": 1}, "shares_within_0.3_eV_of_the_conduction_band_bottom_percent": {"U 5f": 85, "O 2p": 5, "U 6d": 4, "Ba 5d": 3, "V 3d": 1, "the rest": 2}, "shares_of_the_highest_filled_state_percent": {"V 3d": 79, "O 2p": 10, "U 5f": 8, "Ba 5d": 1, "the rest": 2}, "shares_of_the_lowest_empty_state_percent": {"U 5f": 79, "Ba 5d": 8, "U 6d": 8, "O 2p": 2, "V 3d": 2, "the rest": 1}}, "ground_state": {"method": "r²SCAN+U", "program": "dft", "energy_above_hull_meV_per_atom": 7, "magnetic_order": "antiferromagnetic"}, "notes_on_the_results": {"notes": ["The highest energy at which Ba 5p holds most of the states is −13.64 eV, and the next band begins 6.75 eV above that.", "The remaining notes are on the crystal's structure and ground state.", "The electrons with a U may settle in several states, and this is the lowest that a search found in this cell."]}, "run_times": {"this_property": ["r²SCAN+U single point with density of states, 2 runs (30 atoms, 108 k-points, 484-point k-mesh for the density of states, spin-polarised): 1.8 to 2.1 min each on 16 vCPUs (Intel Xeon).", "Of these, the runs added for the analysis of the shells (methods run: r²SCAN+U) used 29 vCPU-minutes.", "Of these, the runs added for the analysis of the band edges (methods run: r²SCAN+U) used 34 vCPU-minutes.", "A calculation may also rest on runs that weren't added for it."]}}